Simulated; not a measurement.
{"formula": "AgCl", "space_group": "Fm-3m", "property": "relaxed structure and ground state", "method": {"name": "PBEsol", "program": "dft", "in_general": "The crystal is relaxed with density functional theory in a plane-wave PAW code, using PBEsol, a GGA functional, with spin. DFT starts from a learned potential's guess (PET-MAD or PET-OMat) where that lies near the starting structure, and from the starting structure too where the guess goes far. A few collinear magnetic orders are tried wherever a moment survives, and the relaxation keeps the starting symmetry unless such an order lowers it. All this is at 0 K, for perfectly ordered crystals, without zero-point energy, spin–orbit coupling, a Hubbard U or long-range dispersion forces."}, "values": {"volume_Å3_per_atom": 20.21, "density_g_per_cm3": 5.89, "formation_energy_eV_per_atom": -0.424, "band_gap_eV": 0.73, "least_direct_gap_eV": 3.03, "magnetic_order": "none"}, "structure": {"cell": {"a": 5.448}, "sites": [["Ag", "4a", 0, 0, 0], ["Cl", "4b", 0.5, 0.5, 0.5]], "relaxed_in": "PBEsol", "starting_structure": "a measured one from the Crystallography Open Database", "before_relaxation": {"space_group": "Fm-3m", "cell": {"a": 5.546}, "sites": [["Ag", "4a", 0, 0, 0], ["Cl", "4b", 0.5, 0.5, 0.5]]}}, "measured": ["Measured at an unlisted temperature: a = 5.546 Å (Hull and Keen, Physical Review B, 1999; COD 9011666). The relaxed volume is 5.2% smaller."], "notes_on_the_results": {"notes": ["Relaxed AgCl: space group Fm-3m, 2 atoms in the primitive cell, 20.21 Å³ per atom, 5.89 g/cm³", "Neighbours: Ag has 6 Cl at 2.72 Å [AgCl₆ octahedron]. Cl has 6 Ag at 2.72 Å. The shortest Ag–Ag distance is 3.85 Å.", "Formation energy: −0.424 eV per atom, from fcc Ag (space group Fm-3m) and Cl₂ molecules.", "Magnetism: no moments. No lower state came from starting with parallel or opposed spins.", "Band gap (PBEsol): 0.73 eV, indirect, from L to Γ. The least direct gap is 3.03 eV, at a point near k = (0.11, 0.11, 0). Here k is in the reciprocal axes of the conventional cell."]}, "run_times": {"this_calculation": ["PBEsol single point, 6 runs: from 1 s (2 atoms, 8×8×8 k-mesh, light settings) to 4 s (2 atoms, 14×14×14 k-mesh) on 4 vCPUs, summing to 13 s.", "PBEsol relaxation (2 atoms, 432 k-points, 5 steps): 6 s on 4 vCPUs (Intel Xeon).", "PBEsol single point with band energies, 3 runs (2 atoms, 8×8×8 k-mesh): from 1 s (bands at 11 k-points) to 4 s (bands at 108 k-points) on 4 vCPUs (Intel Xeon), summing to 7 s.", "Together these used 1.7 vCPU-minutes."]}}